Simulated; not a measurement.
{"formula": "BaLa4Se5", "space_group": "C2/m", "property": "relaxed structure and formation energy", "method": {"name": "r²SCAN+rVV10", "program": "dft"}, "notes": ["A learned potential took the relaxation's first steps, and DFT finished it. No distortion of lower symmetry was looked for, except any that an order of spins or orbitals brings, so the crystal may be unstable against one.", "The hull is built from a list of measured and predicted phases of these elements, in the same method. Most of those were relaxed by a learned potential and then loosely by DFT, which in a few left the potential's cell as it was.", "The states at the Fermi level are averaged over about 0.1 eV.", "A label such as La1 counts that element's sites, in the structure's order.", "The formation energy is relative to bcc Ba, double hcp La and trigonal Se.", "Our list of phases has no other structure of this formula, so none was compared."], "values": {"formation_energy_eV_per_atom": -2.271, "energy_above_hull_meV_per_atom": 27, "cohesive_energy_eV_per_atom": 5.54, "band_gap_eV": 0.0, "states_at_fermi_level_per_eV_per_atom": 0.53, "unenhanced_sommerfeld_coefficient_mJ_per_K2_per_mol_of_atoms": 1.26, "density_g_per_cm3": 6.16, "volume_Å3_per_atom": 29.33, "magnetic_order": "none", "dimensions_of_bonding": 3, "is_polar": false, "nearest_neighbours_Å": {"La–Se": 3.02, "Ba–Se": 3.16}, "neighbours": {"Ba": "6 Se (2 at 3.16 and 4 at 3.20 Å) [BaSe₆ octahedron, angles 86 to 94°]", "La1": "6 Se at 3.02 to 3.12 Å [LaSe₆ octahedron, angles 85 to 93°]", "La2": "6 Se at 3.03 to 3.11 Å [LaSe₆ octahedron, angles 87 to 93°]", "Se1": "6 La (2 at 3.02 and 4 at 3.04 Å)", "Se2": "5 La (1 at 3.03, 2 at 3.07 and 2 at 3.08 Å) and 1 Ba at 3.16 Å", "Se3": "4 La (2 at 3.03, 1 at 3.11 and 1 at 3.12 Å) and 2 Ba at 3.20 Å"}, "lowest_mixture_of_other_formulas": [{"formula": "LaSe", "space_group": "Fm-3m", "share_of_atoms": 0.8, "formation_energy_eV_per_atom": -2.274, "structure_is_from": "the Materials Project"}, {"formula": "BaSe", "space_group": "Fm-3m", "share_of_atoms": 0.2, "formation_energy_eV_per_atom": -2.395, "structure_is_from": "the Materials Project"}], "energy_above_that_mixture_meV_per_atom": 27}, "structure": {"cell": {"a": 14.492, "b": 4.352, "c": 10.692, "beta": 119.53}, "sites": [["Ba", "2a", 0, 0, 0], ["La", "4i", 0.1996, 0, 0.7899], ["La", "4i", 0.4037, 0, 0.5992], ["Se", "2c", 0, 0, 0.5], ["Se", "4i", 0.202, 0, 0.3101], ["Se", "4i", 0.3902, 0, 0.1031]], "relaxed_in": "r²SCAN+rVV10", "before_relaxation": {"source": "a calculated one from the Alexandria database", "space_group": "C2/m", "cell": {"a": 14.591, "b": 4.361, "c": 10.759, "beta": 119.66}, "sites": [["Ba", "2a", 0, 0, 0], ["La", "4i", 0.2004, 0, 0.7907], ["La", "4i", 0.4038, 0, 0.5995], ["Se", "2c", 0, 0, 0.5], ["Se", "4i", 0.2027, 0, 0.3113], ["Se", "4i", 0.3896, 0, 0.1043]]}}, "notes_on_the_results": {"notes": ["Through its 6 Se, Ba shares edges with 2 Ba and 10 La, and corners with 6 La. Through its 6 Se, La1 shares edges with 3 Ba and 9 La, and corners with 2 Ba and 4 La (La–Se–La 174 to 180°). Through its 6 Se, La2 shares edges with 2 Ba and 10 La, and corners with 1 Ba and 5 La (La–Se–La 174 to 180°).", "The relaxed crystal is itself among the listed phases, one from Alexandria.", "No lower state came from starting with parallel or opposed spins."], "on_the_method": {"known_error": "On compounds with a large volume per atom in our tests, it missed measured formation enthalpies by 0.06 eV per atom and volumes by 1.7% on average. Its competing phases and elements may have used any of our builds. Put on one zero, their energies agreed within 0.13 meV per atom in nine of ten, but about one magnetic run in fifty ended in another state."}}, "run_times": {"relaxation_and_ground_state": ["The learned potential PET-MAD, first guess at the structure, which DFT may not use (10 atoms): 12 s on 4 vCPUs (Intel Xeon).", "r²SCAN+rVV10 single point, 3 runs (10 atoms): from 15 s (108 k-points, light settings) to 21 s (36 k-points, spin-polarised) on 4 vCPUs (AMD EPYC), summing to 54 s.", "r²SCAN+rVV10 single point, 10 runs: from 9 s (10 atoms, 144 k-points, light settings) to 26 s (20 atoms, 72 k-points, spin-polarised, light settings) on 16 vCPUs (AMD EPYC), summing to 2.3 min.", "r²SCAN+rVV10 relaxation (10 atoms, 144 k-points, 5 steps): 18 s on 16 vCPUs (AMD EPYC).", "r²SCAN+rVV10 single point with band energies (10 atoms, 144 k-points, bands at 232 k-points): 23 s on 16 vCPUs (AMD EPYC).", "Together these used 52 vCPU-minutes."]}}